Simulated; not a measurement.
{"formula": "Ba2CaF6", "space_group": "Immm", "property": "phonon spectrum", "method": {"name": "harmonic phonons by finite displacements in r²SCAN", "program": "The DFT code for the forces and phonopy 4.13 for the interpolation, with our own scripts for the force constants and sums", "known_error": "In our tests of r²SCAN on insulators without moments, the highest optical frequency at Γ, without any longitudinal shift, was typically 1.3% from the measured one (91 crystals) and the entropy at 298 K 1.2% (62), with nine in ten within about 6 and 4%, but one soft polar mode was 30% too low."}, "notes": ["The force constants are from frozen waves at 12 distinct wavevectors, on a superlattice that is at least 14 Å across.", "The LO–TO splitting is from Born charges and ε∞ found by perturbation theory with r²SCAN.", "The optical frequencies at Γ are without the shift of the longitudinal modes.", "The sums over the modes are given whether or not the crystal survives to each temperature, and leave out anharmonicity and thermal expansion.", "An instability between the calculated wavevectors could be missed, as could a weak one to a uniform strain.", "The Debye temperature is that of a Debye spectrum with the same mean frequency, and can lie far from the usual one, which rests on the sound waves.", "The dispersion's lines are in the reciprocal axes of the conventional cell, and run from Γ up to the wave that doubles the primitive cell. At ζ = 0 the longitudinal modes have their shift for that direction.", "Wavevectors q are in the reciprocal axes of the conventional cell.", "The remaining notes are on the crystal's structure and ground state.", "The gap of a halide in r²SCAN is typically 25 to 35% too narrow, by our tests."], "structure": {"cell": {"a": 4.219, "b": 5.993, "c": 12.493}, "sites": [["Ba", "4i", 0, 0, 0.3368], ["Ca", "2a", 0, 0, 0], ["F", "4h", 0, 0.278, 0.5], ["F", "8l", 0, 0.2347, 0.1536]], "relaxed_in": "r²SCAN", "starting_structure": "a calculated one from the Alexandria database"}, "values": {"has_imaginary_modes": false, "highest_frequency_cm-1": 395, "optical_frequencies_at_gamma_cm-1": [84, 108, 124, 133, 143, 149, 159, 173, 177, 188, 190, 204, 227, 232, 238, 245, 254, 261, 268, 269, 276, 293, 323, 336], "highest_longitudinal_frequency_at_gamma_cm-1": 395, "frequencies_at_zone_boundary_cm-1": {"q = (0, 1/2, 1/2)": [45, 68, 71, 79, 89, 101, 122, 148, 157, 169, 175, 188, 194, 221, 227, 230, 246, 248, 255, 257, 257, 260, 273, 288, 303, 355, 362], "q = (0, 0, 1)": [56, 61, 61, 79, 97, 106, 111, 138, 139, 162, 165, 179, 190, 191, 227, 237, 238, 247, 256, 256, 257, 266, 274, 283, 328, 351, 385], "q = (1/2, 1/2, 0)": [73, 75, 85, 88, 108, 119, 141, 147, 172, 183, 184, 189, 190, 196, 206, 225, 226, 240, 249, 254, 260, 272, 290, 305, 305, 317, 329], "q = (1/2, 0, 1/2)": [78, 79, 87, 96, 96, 120, 134, 155, 159, 166, 175, 179, 187, 204, 205, 209, 219, 234, 240, 253, 269, 271, 272, 303, 328, 341, 345]}, "dispersion_cm-1": {"(ζ, 0, 0)": {"ζ = 0": [0, 0, 0, 84, 116, 124, 133, 143, 149, 173, 177, 188, 190, 204, 227, 232, 233, 238, 245, 254, 268, 269, 276, 293, 323, 336, 370], "ζ = 1/2": [76, 77, 90, 94, 96, 120, 136, 154, 161, 168, 170, 179, 188, 197, 208, 216, 218, 230, 245, 254, 266, 271, 272, 303, 326, 339, 348], "ζ = 1": [56, 61, 61, 79, 97, 106, 111, 138, 139, 162, 165, 179, 190, 191, 227, 237, 238, 247, 256, 256, 257, 266, 274, 283, 328, 351, 385]}, "(0, ζ, 0)": {"ζ = 0": [0, 0, 0, 84, 108, 124, 133, 143, 150, 159, 173, 177, 190, 199, 210, 232, 238, 245, 254, 261, 268, 269, 276, 293, 323, 336, 385], "ζ = 1/2": [45, 64, 68, 84, 86, 101, 125, 148, 157, 170, 175, 187, 193, 223, 229, 230, 242, 246, 252, 253, 260, 262, 273, 284, 323, 334, 370], "ζ = 1": [56, 61, 61, 79, 97, 106, 111, 138, 139, 162, 165, 179, 190, 191, 227, 237, 238, 247, 256, 256, 257, 266, 274, 283, 328, 351, 385]}, "(0, 0, ζ)": {"ζ = 0": [0, 0, 0, 84, 108, 124, 133, 143, 149, 159, 177, 188, 190, 198, 204, 227, 232, 245, 254, 261, 268, 269, 276, 287, 319, 336, 395], "ζ = 1/2": [32, 33, 62, 77, 105, 110, 119, 140, 143, 160, 182, 184, 186, 191, 215, 232, 238, 241, 256, 264, 264, 264, 275, 286, 321, 345, 390], "ζ = 1": [56, 61, 61, 79, 97, 106, 111, 138, 139, 162, 165, 179, 190, 191, 227, 237, 238, 247, 256, 256, 257, 266, 274, 283, 328, 351, 385]}}, "density_of_states": {"bin_width_cm-1": 20, "percent_of_modes": [0, 1, 2, 6, 7, 6, 5, 6, 8, 10, 5, 10, 8, 11, 4, 2, 6, 3, 1, 0]}, "mean_frequency_cm-1": 200, "mean_frequency_by_element_cm-1": {"Ba": 113, "Ca": 191, "F": 230}, "debye_temperature_of_the_mean_frequency_K": 383, "widest_gap_cm-1": 0, "zero_point_energy_meV_per_atom": 37.1, "vibrational_free_energy_meV_per_atom": {"50 K": 37, "100 K": 34, "200 K": 18, "298 K": -8, "600 K": -129, "1000 K": -350}, "vibrational_entropy_J_per_K_mol_atoms": {"50 K": 2.5, "100 K": 8.9, "200 K": 20.9, "298 K": 29.7, "600 K": 46.3, "1000 K": 58.9}, "isochoric_heat_capacity_J_per_K_mol_atoms": {"50 K": 5.3, "100 K": 13.5, "200 K": 20.7, "298 K": 22.9, "600 K": 24.4, "1000 K": 24.7}, "isochoric_specific_heat_at_298_K_J_per_g_K": 0.48, "mean_on_site_force_constant_N_per_m": {"Ba": 129, "Ca": 99, "F": 65}, "rms_displacement_along_one_axis_at_298_K_Å": {"Ba": 0.089, "Ca": 0.101, "F": 0.116}, "rms_displacement_along_one_axis_at_0_K_Å": {"Ba": 0.037, "Ca": 0.052, "F": 0.067}, "rms_displacement_by_axis_at_298_K_Å": {"Ba": {"a": 0.091, "b": 0.089, "c": 0.089}, "Ca": {"a": 0.114, "b": 0.1, "c": 0.086}, "F": {"a": 0.125, "b": 0.111, "c": 0.113}}}, "ground_state": {"method": "r²SCAN", "program": "dft", "energy_above_hull_meV_per_atom": 43, "magnetic_order": "none"}, "notes_on_the_results": {"notes": ["The zone's boundary is listed only where a wave doubles the cell. The softest mode there has 71% of its kinetic energy on Ba and 29% on F, and moves the atoms mostly along a.", "The spectrum has no gap wider than 6 cm⁻¹."]}, "run_times": {"this_property": ["r²SCAN single point, 44 runs: from 7 s (9 atoms, 96 k-points) to 28 s (18 atoms, 48 k-points) on 4 vCPUs (AMD EPYC), summing to 14 min.", "r²SCAN single point, 49 runs (36 atoms, 24 k-points): 11 to 22 s each on 16 vCPUs (AMD EPYC), summing to 13 min.", "r²SCAN DFPT permittivity and Born charges with their ground state (9 atoms, 64 k-points, further k-points of its own for the field's response): 10 s on 16 vCPUs (AMD EPYC).", "phonopy, phonon spectrum and thermal properties from given force constants (9 atoms): 4 s on 4 vCPUs (AMD EPYC).", "phonopy, phonon density of states from given force constants (9 atoms): 2 s on 4 vCPUs (AMD EPYC).", "phonopy, phonon dispersion from given force constants (9 atoms): 1 s on 4 vCPUs (AMD EPYC).", "Together these used 4.4 vCPU-hours."]}}